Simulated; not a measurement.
{"formula": "K2NaInSb2", "space_group": "Cmce", "property": "spin–orbit splittings at the band edges", "method": {"name": "r²SCAN with spin–orbit coupling", "program": "dft", "known_error": "In our tests on 11 semiconductors with no atom heavier than tellurium, r²SCAN's split-off energies were typically 5% under the measured ones (in Carrier and Wei, arXiv:cond-mat/0403409), while its gaps are usually too narrow, and its spin splittings have had only one test against measurement (Sakano et al., arXiv:1205.3005)."}, "notes": ["The bands, and so the gap, were made self-consistent with spin–orbit coupling, with no atom moved.", "The crystal has an inversion, which with time reversal keeps every level twofold, so no band's spins are split.", "The remaining notes are on the crystal's structure and ground state.", "Without spin–orbit coupling, a narrow gap in r²SCAN+rVV10 of a compound of Sb, Te, Hg or Tl can be too wide as well as too narrow.", "With spin–orbit coupling a gap in r²SCAN+rVV10 is usually too narrow, so it needn't be nearer the real one than the gap without."], "caution": "Some of these results are doubtful; see the notes after them.", "values": {"r²SCAN_gap_without_the_coupling_eV": 1.12, "r²SCAN_gap_with_the_coupling_eV": 0.97, "valence_top_at": "Γ", "conduction_bottom_at": "Γ", "valence_spin_splitting_meV": 0, "valence_spin_splitting_coefficient_α_eV_Å": 0, "conduction_spin_splitting_meV": 0, "conduction_spin_splitting_coefficient_α_eV_Å": 0}, "structure": {"cell": {"a": 13.997, "b": 16.33, "c": 6.987}, "sites": [["K", "8e", 0.25, 0.1728, 0.25], ["K", "8f", 0, 0.173, 0.7201], ["Na", "8d", 0.3815, 0, 0], ["In", "8d", 0.1326, 0, 0], ["Sb", "8e", 0.25, 0.3941, 0.25], ["Sb", "8f", 0, 0.1058, 0.2059]], "relaxed_in": "r²SCAN+rVV10", "starting_structure": "a calculated one from the Materials Project"}, "ground_state": {"method": "r²SCAN+rVV10", "program": "dft", "energy_above_hull_meV_per_atom": 0, "magnetic_order": "none"}, "notes_on_the_results": {"notes": ["Without the coupling, the valence edge at Γ has three levels within 373 meV. With it, the second pair of levels there lies 200 meV lower than the first, and the third 575 meV lower. The closest fit to one threefold level has a split-off energy of 375 meV. That doesn't count as a value, since levels so far apart may be unrelated, and fit by chance.", "Without the coupling, the conduction edge isn't a threefold level that lies clear of the other bands, so it gets no split-off energy.", "The remaining notes are on the crystal's structure and ground state.", "The ground state's band edges weren't searched for again with spin–orbit coupling, so its gap with that may be too wide."]}, "run_times": {"this_property": ["r²SCAN single point, 2 runs (24 atoms): 16 s (16 k-points) and 2.4 min (54 k-points) on 4 vCPUs.", "r²SCAN single point with band energies (24 atoms, 16 k-points, bands at 40 k-points): 13 s on 16 vCPUs (AMD EPYC).", "r²SCAN single point with band energies (24 atoms, 16 k-points, bands at 15 k-points): 37 s on 4 vCPUs (Intel Xeon 6975P-C).", "r²SCAN+SOC single point with band energies (24 atoms, 16 k-points, with a search for the band edges over many further k-points): 35 s on 16 vCPUs (AMD EPYC).", "Together these used 26 vCPU-minutes."]}}